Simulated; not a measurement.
{"formula": "BaTa2O3(PO4)2", "space_group": "R-3m", "property": "surface energy and band edges", "of": {"face": "(1 0 -1 10)", "termination": "half a plane of O, with Ta at 0.53 Å beneath it as cut"}, "method": {"name": "r²SCAN on a slab", "program": "dft"}, "notes": ["The cut leaves half of one plane on each side, and a face that ends in a whole plane can have very different values.", "The cut breaks 8.4 Ba–O (2.94 to 3.08 Å) and 6.3 Ta–O (1.88 to 2.06 Å) bonds per nm², for the two new faces together.", "The slab is bare and stoichiometric. A learned potential (PET-OMat) chose its cut and starting positions, from which r²SCAN relaxed it, with its middle held.", "The values leave out spin–orbit coupling.", "The remaining notes are on the crystal's structure and ground state.", "In a wide-gap oxide of Ti, V, Nb, Ta, Mo or W, the gap in r²SCAN is typically 0 to 15% below the measured edge of absorption, by our tests."], "caution": "Some of these results are doubtful; see the notes after them.", "structure": {"cell": {"a": 5.29, "c": 29.153}, "sites": [["Ba", "3a", 0, 0, 0], ["Ta", "6c", 0, 0, 0.1292], ["P", "6c", 0, 0, 0.3997], ["O", "6c", 0, 0, 0.3481], ["O", "9d", 0.5, 0, 0.5], ["O", "18h", 0.1588, 0.8412, 0.5819]], "relaxed_in": "r²SCAN", "starting_structure": "a calculated one, made by putting other elements into a structure from the Materials Project or the Crystallography Open Database and relaxing it with the learned potential PET-OMat", "slab": {"atoms": 80, "thickness_A": 12.3, "surface_cell": {"a": 5.29, "b": 18.1, "gamma": 90.0}}}, "values": {"surface_energy_J_per_m2": null, "ionisation_energy_eV": null, "electron_affinity_eV": null}, "ground_state": {"method": "r²SCAN", "program": "dft", "energy_above_hull_meV_per_atom": 0, "magnetic_order": "none"}, "notes_on_the_results": {"notes": ["More than 3.5 Å below the face, neighbouring atoms move 0.5 Å against each other as the slab relaxes, so it may no longer be a piece of this crystal. So its figures are unreliable, and none is given as a value."], "on_the_method": {"known_error": "None applies, since it gives no value."}}, "run_times": {"this_property": ["The learned potential PET-OMat, first guess at the structure, which DFT may not use (16 atoms): 10 s on 4 vCPUs (Intel Xeon).", "The learned potential PET-OMat, screening and relaxations of candidate slabs, 4 runs (at most 128 atoms): from 3.5 min (1 face) to 18 min (12 faces) on 16 vCPUs (AMD EPYC), summing to 33 min.", "r²SCAN relaxation in a fixed cell, 5 runs (cell with vacuum): from 44 s (64 atoms, 8 k-points, 7 steps) to 74 s (96 atoms, 4 k-points, 10 steps) on 16 vCPUs (AMD EPYC), summing to 5.3 min.", "r²SCAN single point, 11 runs: from 16 s (32 atoms, 36 k-points) to 5.6 min (96 atoms, 44 k-points, cell with vacuum) on 16 vCPUs, summing to 12 min.", "r²SCAN single point, 3 runs (16 atoms): from 15 s (64 k-points) to 23 s (80 k-points) on 4 vCPUs (AMD EPYC), summing to 56 s.", "r²SCAN single point with band energies, 2 runs (96 atoms, cell with vacuum): 65 s (12 k-points, bands at 18 k-points) and 1.7 min (6 k-points, bands at 14 k-points) on 16 vCPUs (AMD EPYC).", "r²SCAN single point with band energies, 2 runs (16 atoms, bands at 1 k-point): 8 s (25 k-points) and 8 s (32 k-points) on 4 vCPUs (AMD EPYC).", "HSE06 single point (16 atoms, 25 k-points): 13 s on 16 vCPUs (AMD EPYC).", "HSE06 single point, 2 runs (64 atoms, cell with vacuum): 82 s (4 k-points) and 1.8 min (6 k-points) on 16 vCPUs (AMD EPYC).", "Together these used 15 vCPU-hours.", "These runs were for 4 cuts of its faces together."]}}